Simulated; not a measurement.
{"formula": "SrCrN2", "space_group": "P2_1/c", "property": "magnetocrystalline anisotropy and orbital moments", "method": {"name": "r²SCAN with spin–orbit coupling, in the projected form, by second variation, without the spins' canting", "program": "dft", "known_error": "Our tests hardly cover such a crystal, and so don't give its error. r²SCAN has no unique form for spins that can tilt. On 60 random magnets with small cells, in the DFT code but with older PAW data and coarser k-meshes, the spin–orbit part in its multicollinear form, which we trust less, differed from the projected form's by a median of 21%, and had the other sign for 6."}, "notes": ["In the calculated order, spins are opposed in all of the Cr–Cr pairs at 2.45 Å and in none at 3.31 Å. The real crystal's pattern can be another.", "The anisotropy is for 0 K, and includes the dipolar energy. We haven't tested the orbital moments against measurements.", "An element's sites are numbered as they come in the structure.", "The remaining notes are on the crystal's structure and ground state.", "r²SCAN can choose the wrong magnetic order, or give one to a crystal that really has none."], "caution": "Some of these results are doubtful; see the notes after them.", "values": {"anisotropy_constant_MJ_per_m3": 0.079, "anisotropy_energy_meV_per_magnetic_atom": 0.029, "easy_axis": "[1 0 −0.84]", "hard_axis": "b", "direction_is_clear_of_the_known_error": false, "orbital_moments_μB": {"spins along [1 0 −0.84]": {"Cr": -0.018}, "spins along [0.86 0 1]": {"Cr": -0.014}}}, "structure": {"cell": {"a": 6.003, "b": 7.542, "c": 5.708, "beta": 113.14}, "sites": [["Sr", "4e", 0.1633, 0.0817, 0.3193], ["Cr", "4e", 0.3937, 0.6388, 0.4145], ["N", "4e", 0.2938, 0.7043, 0.088], ["N", "4e", 0.2727, 0.0862, 0.9246]], "relaxed_in": "r²SCAN", "starting_structure": "a calculated one from the Materials Project"}, "ground_state": {"method": "r²SCAN", "program": "dft", "energy_above_hull_meV_per_atom": 82, "magnetic_order": "antiferromagnetic"}, "notes_on_the_results": {"notes": ["These values may be far off, even in sign, since it is an insulator whose Cr has 2 of one spin's d orbitals, and none of the other's, over 80% full.", "Spin–orbit coupling is added to the collinear state by second variation. In r²SCAN the spin moments within atomic spheres are Cr ±1.15, N1 ±0.10 μB. Without spin–orbit coupling, and on a rough k-mesh, the gap is about 0.2 eV.", "The easiest direction comes out as [1 0 −0.84]. Spins along [0.86 0 1] cost 0.0293 meV per magnetic atom more, and along b, the hardest, 0.0662. The barrier between the first two is K = 0.079 MJ/m³, to within about 0.036 from the k-points and their smearing. K is less than semilocal functionals usually miss by in an insulator, so which direction is easier isn't settled.", "In meV per magnetic atom, the energy along [0.86 0 1] less that along [1 0 −0.84] is made of +0.0265 from spin–orbit coupling in second variation and +0.0028 from the dipolar fields between the atoms (without a sample's shape). Half the change in each element's spin–orbit energy is Sr +0.0012, Cr +0.0259, N −0.0006. That splits what two elements cause together equally between them, and would add up to the first part if second order were exact.", "Orbital moments are means over a site's atoms, projected on orthogonalised (Löwdin) atomic orbitals, in second variation, and positive where parallel to the atom's spin.", "The dipolar part is summed over the spin density of the run without spin–orbit coupling. It leaves out each atom's field on itself, taking an atom to be all the points that lie nearest to it. With touching spheres as the atoms, it would be +0.0039 meV per magnetic atom, in place of +0.0028.", "In its projected form, r²SCAN sees the spin density only along the direction that is being tested, so a tilt of the spins away from that direction has no exchange field. Symmetry lets the spins cant when they lie along some of these directions. The projected form leaves out the energy of that canting, which can exceed the whole anisotropy, and reverse its sign. Second variation in the multicollinear form, which includes canting but can also give an ion a false anisotropy, above all one of spin ½, would make the whole energy along [0.86 0 1] less that along [1 0 −0.84] +0.0178 meV per magnetic atom, in place of +0.0293.", "The finest k-mesh has 2,430 points, with a smearing of 0.05 eV. The directions are compared by their free energies at that smearing. The PAW data and the cutoff, of 561 eV, are the defaults of the DFT code.", "The remaining notes are on the crystal's structure and ground state.", "Calculated moments can open a gap as narrow as this crystal's in one that is really a metal, as r²SCAN's do in TaSe₂, though a real gap may also be wider."]}, "run_times": {"this_property": ["r²SCAN single point (16 atoms, 90 k-points, spin-polarised): 63 s on 4 vCPUs (Intel Xeon).", "NumPy and SciPy, dipolar sum over the spin density: 14 s on 4 vCPUs (Intel Xeon).", "r²SCAN single point with force-theorem magnetic anisotropy, continued from the converged state, 3 runs (16 atoms, 90 k-points, spin-polarised): from 8.6 min (720-point k-mesh for the non-self-consistent bands) to 40 min (2,430-point k-mesh for the non-self-consistent bands) on 4 vCPUs (Intel Xeon), summing to 60 min.", "Together these used 4.1 vCPU-hours."]}}